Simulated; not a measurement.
{"formula": "FeTe2", "space_group": "Pnnm", "property": "point defect", "of": {"defect": "Fe vacancy"}, "method": {"name": "HSE06 supercell at one k-point, with the atoms held where r²SCAN left them after a search in PBEsol, and corrected for its size", "program": "VASP 6.6.1, with our DFT code for the band gap and the permittivities, and pydefect 0.10.1 for the correction", "known_error": "This sort of defect wasn't checked systematically, but donors' levels deeper than 0.1 eV were 0.3 eV from measured ones on average, and anion vacancies' 0.5 eV."}, "notes": ["Charges from +2 to −2 were calculated, in a supercell of 48 atoms whose images lie 10.5 Å apart. There, at one mean-value k-point, away from Γ, VASP relaxed 14 defect structures with PBEsol, and then, with r²SCAN, the best at each charge that the defect held. A relaxation stops, often at its first step in the second functional, once it is predicted to gain under 4 meV more in the first or 8 meV in the second, and that gain is counted. One that runs out of steps may have up to 50 meV left. The size correction (after Kumagai and Oba) uses a static permittivity of 21 to 32 by axis.", "HSE06 may make the gap of a non-magnetic compound of Fe far too wide, as it does pyrite's by over 1 eV, so levels may lie nearer one edge or both than is given."], "caution": "Some of these results are doubtful; see the notes after them.", "values": {"host_band_gap_eV": 1.09}, "structure": {"cell": {"a": 5.246, "b": 6.246, "c": 3.88}, "sites": [["Fe", "2a", 0, 0, 0], ["Te", "4g", 0.2241, 0.363, 0]], "relaxed_in": "r²SCAN", "starting_structure": "a calculated one from the Materials Project"}, "ground_state": {"method": "r²SCAN", "program": "our DFT code", "energy_above_hull_meV_per_atom": 25, "magnetic_order": "none"}, "notes_on_the_results": {"notes": ["VASP then ran HSE06 on five of the defect's structures and on the perfect cell, with the atoms held. Those are the states that were stable in r²SCAN or might become so, and the hybrid hasn't tested any other charge. The valence-band top is the perfect cell's highest level, moved by r²SCAN's step from its k-point to the true top, and the gap of 1.1 eV is HSE06's by our DFT code. These values leave out spin–orbit coupling, which narrows the ground state's gap by 0.02 eV.", "A charge of +1 isn't counted, since its last carriers may belong to the host, and stay near the defect only in so small a cell. But it may be a real state of the defect.", "As the Fermi level rises through the gap, the defect's charge seems to go from +1 to −2. (+1/−2) isn't settled, and came out 0.35 eV above the valence-band top and 0.74 eV below the conduction-band bottom. It takes more than one electron at once (negative U), and there the charge 0 lies 0.20 eV higher and −1 lies 0.07 eV higher.", "Counting from the valence-band top, the study from r²SCAN's energies, in the same gap, has (0/−1) at 0.39 eV; (−1/−2) at 0.48 eV. Not all of that study's levels are settled.", "At a charge of +1, with one unpaired electron and 79% of the atoms' spin on three Fe, its 6 nearest Te (at first 2.56 Å away) move about 0.05 Å outwards. At a charge of −2, its 6 nearest Te (at first 2.56 Å away) move about 0.05 Å outwards.", "At a charge of +1, HSE06 leaves a force of 0.8 eV/Å, net of any in the perfect cell, on an atom, so that state might gain up to some tenths of an eV by relaxing.", "At a charge of +1 the host's own atoms have taken moments in the hybrid, which the runs without spin lack. That can make it far too stable, so these levels and energies can't be trusted. This method has missed carriers that trap themselves on low-spin Co in its oxides, so it may miss one on Fe here, and a level near a band edge may in truth be deeper.", "The study in r²SCAN has these doubts, which the hybrid hasn't tested. Two or more of the vacancy's holes can bond the anions around it in many ways, and the search began from few of those. In our tests on cations' vacancies a wider one lowered some states by over 1 eV, and changed the stable charges of 25 of 38, mostly by adding a positive one low in the gap. So at the charges that hold that many holes the energy may be too high, and a stable charge or a level may be missing or wrong.", "The remaining notes are on the crystal's structure and ground state.", "In r²SCAN, a gap as narrow as this crystal's is often half the real one, or less."]}, "run_times": {"this_property": ["Our DFT code, r²SCAN single point (6 atoms, 72 k-points): 6 s on 4 vCPUs (AMD EPYC).", "Our DFT code, HSE06 single point with band energies (6 atoms, 175 k-points, bands at 8 k-points): 2.1 min on 16 vCPUs (AMD EPYC).", "Our DFT code, r²SCAN single point with band energies (6 atoms, 180 k-points, bands at 4 k-points): 8 s on 4 vCPUs (AMD EPYC).", "Our DFT code, r²SCAN DFPT Γ-point phonons, permittivity and Born charges with their ground state (6 atoms, 200 k-points, further k-points of its own for the field's response): 41 s on 16 vCPUs (AMD EPYC).", "pydefect, finite-size charge corrections, 18 runs: 2 to 3 s each on 4 vCPUs, summing to 40 s.", "Its runs, timed or not, include those on the perfect crystal, and the semilocal search for the defect's structures."]}}